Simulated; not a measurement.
{"material": "amorphous B₄₀N₂₉C₂₆H₅ at 2.965 g/cm³", "nominal_atomic_percent": {"B": 40.0, "C": 26.0, "H": 5.0, "N": 29.0}, "how_its_cells_were_made": "Learned potentials (NEPs) cooled 6 melts of about 104 atoms (starting temperature 4000 K) at 8.8 to 140 K/ps, at the stated density. Of several coolings of each, the amorphous one of lowest energy was annealed by the learned potential PET-MAD. The amorphous ones were 6 from NEP89. VASP, in r²SCAN+rVV10 without spin, then relaxed each glass's atoms at 0 K. Springs hindered gas molecules from forming while it was hot. The density is an input. So fast a quench leaves far more dangling bonds than a real film has, and the composition may really crystallise or unmix.", "cell": "Number 4 of 6. One cell's values scatter about the glass's.", "atoms_in_the_cell": {"B": 42, "C": 27, "H": 5, "N": 31}, "structure": {"method": "A learned potential's quench, last relaxed in r²SCAN+rVV10 by our DFT code.", "cubic_cell_side_angstrom": 8.802, "positions_angstrom": {"B": [[5.32, 3.02, 8.4], [0.2, 0.02, 0.38], [2.99, 1.97, 2.6], [1.95, 4.3, 1.9], [0.71, 2.65, 0.1], [1.13, 3.63, 6.62], [6.07, 5.38, 0.59], [0.51, 4.87, 5.52], [7.54, 3.99, 7.76], [7.84, 6.73, 1.88], [1.66, 0.89, 7.36], [2.32, 5.87, 6.89], [5.79, 7.54, 3.19], [1.46, 7.1, 1.91], [1.03, 0.83, 2.54], [4.96, 0.97, 4.01], [0.19, 7.18, 8.14], [2.05, 2.35, 4.71], [6.76, 2.57, 2.88], [5.03, 1.56, 6.36], [8.19, 0.41, 6.72], [3.74, 6.17, 1.83], [6.43, 0.71, 8.13], [3.48, 8.41, 2.79], [4.08, 0.33, 8.06], [2.6, 4.28, 8.49], [5.72, 8.27, 5.88], [5.72, 3.44, 4.66], [2.65, 3.97, 4.07], [8.2, 1.06, 4.3], [3.08, 2.23, 0.7], [7.27, 0.35, 2.19], [6.89, 7.07, 7.26], [5.14, 1.33, 1.46], [5.55, 7.76, 0.92], [4.52, 3.76, 1.97], [0.23, 3.39, 3.64], [2.2, 0.77, 1.0], [6.3, 5.03, 2.75], [4.88, 6.63, 7.5], [1.02, 8.4, 5.28], [8.31, 4.3, 1.38]], "C": [[7.76, 4.87, 5.31], [6.14, 6.13, 3.84], [8.42, 6.47, 3.38], [3.67, 4.21, 5.36], [3.43, 6.41, 7.87], [4.85, 4.31, 7.78], [7.52, 5.92, 4.3], [4.38, 0.16, 6.53], [3.25, 8.59, 5.69], [7.26, 2.78, 6.76], [1.63, 6.02, 5.51], [3.83, 6.36, 4.48], [3.89, 5.07, 8.65], [0.93, 6.85, 3.36], [7.77, 2.54, 4.08], [4.81, 2.18, 4.98], [0.19, 7.29, 0.88], [1.19, 3.58, 4.82], [3.14, 7.72, 4.43], [5.19, 5.94, 4.97], [3.45, 2.8, 5.21], [1.65, 7.23, 4.54], [2.86, 5.33, 4.95], [8.15, 5.07, 6.76], [7.17, 3.4, 5.23], [0.79, 2.26, 7.33], [4.62, 5.12, 1.2]], "H": [[4.95, 4.47, 6.75], [3.01, 7.12, 8.59], [8.56, 8.17, 3.3], [3.94, 6.04, 3.46], [7.4, 0.79, 0.07]], "N": [[0.75, 1.26, 1.01], [4.55, 2.58, 0.86], [8.22, 6.45, 7.15], [7.2, 5.34, 1.61], [0.52, 4.05, 2.41], [5.71, 8.6, 4.33], [4.96, 4.56, 5.15], [4.45, 7.45, 2.12], [6.83, 8.57, 7.0], [3.12, 3.55, 2.7], [6.52, 1.51, 2.0], [8.26, 1.84, 6.95], [1.99, 4.55, 7.3], [5.79, 3.66, 2.96], [8.39, 3.62, 0.19], [5.91, 6.76, 8.58], [5.64, 6.71, 6.22], [8.47, 0.36, 3.02], [2.82, 0.93, 8.43], [2.06, 3.31, 0.55], [1.86, 1.58, 3.48], [6.71, 7.84, 1.94], [8.56, 0.16, 5.32], [2.35, 5.84, 1.79], [5.2, 0.3, 0.25], [4.2, 1.02, 2.73], [2.08, 0.18, 6.1], [0.45, 8.65, 7.74], [5.99, 2.03, 7.39], [2.18, 8.48, 2.01], [6.19, 4.27, 8.42]]}}, "density": {"method": "It's an input.", "g_per_cm3": 2.96}, "pressure": {"method": "The static pressure at that density, in r²SCAN+rVV10 by our DFT code.", "known_error": "It was within 1.5 GPa of VASP's in 19 films. It depends on the quench, and isn't a prediction of a deposited film's stress.", "caution": "Some of these results are doubtful; see the notes after them.", "gpa": 15.2, "notes_on_the_results": {"caution": ["At this density the quenched network is strongly compressed, so the values below aren't those of a film that is free of stress."]}}, "thermal_conductivity": {"method": "Calculated by the harmonic theory of Allen and Feldman, in r²SCAN+rVV10 without spin, by our plane-wave PAW DFT code. That relaxed the cell's atoms again at its volume, to 0.003 eV/Å, and found its force constants by perturbation theory, at 500 eV and the k-point (¼, ¼, ¼). They were interpolated to 4×4×4 wavevectors. The long-ranged forces of the Born charges are left out in this cell, where the filled and empty levels at that k-point, which may be a defect's, lie within 0.5 eV, and the levels there are smeared by 0.05 eV. A mode's diffusivity sums its couplings to the others by the heat flux, and we gave that sum's delta function a Gaussian's standard deviation of 2.6 meV, which is four spacings of the lower half of the modes. The modes have Bose–Einstein statistics, and the structure is frozen at every temperature. Anharmonicity, the long free paths of sound waves, any electrons' heat and a film's interfaces are left out.", "known_error": "It failed its check, and can read far too low. For 17 films of silicon nitride, silicon and carbon at room temperature, it gave a median 0.7 of the measured value, and 0.4 to 1.0 for eight in ten. It told them apart no better than one constant does. Hydrogenated silicon came out at a third of the measured value, and a bulk diamond-like carbon at under a tenth. Three carbon films read 0.8 to 1.5 at room temperature, and 0.4 to 0.9 at 100 K.", "cautions": ["Some of these results are doubtful; see the notes after them."], "at_300_k_w_per_m_k": 2.02, "along_x_y_and_z_at_300_k_w_per_m_k": [2.04, 2.07, 1.94], "by_temperature_w_per_m_k": {"100 K": 0.472, "150 K": 0.895, "200 K": 1.32, "250 K": 1.7, "300 K": 2.02, "400 K": 2.49, "500 K": 2.8, "600 K": 3.0}, "notes_on_the_results": {"cautions": ["In this cell, halving or doubling the Gaussian changes the value at 300 K by 13%.", "In this cell, halving or doubling the Gaussian changes the value at 100 K by 40%."]}}, "run_times": ["r²SCAN+rVV10 relaxation, perturbation theory and Allen–Feldman sums in our DFT code (105 atoms): 347 s on 16 vCPUs (AMD EPYC)."]}